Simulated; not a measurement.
{"film": "amorphous Ta₃N₅", "guest": "Sc", "method": "Plane-wave PAW DFT in our DFT code, at Γ, in fixed periodic cells with one added atom of the guest. Many starts were proposed by a learned potential, and r²SCAN found every structure here, with a cutoff of 330 eV, coarse grids and a held total spin. Energies are single points at those structures, with a free spin and the program's search for lower electronic states, in r²SCAN, r²SCAN+rVV10 and PBEsol at 570 eV, and in HSE06 and DD-PBE0 at 510 eV. (The cutoffs are smooth, and the program's warnings quote their upper ends, 10% higher.) Another method may prefer another site, spin or path than r²SCAN's. DD-PBE0 is PBE0 with 1/ε∞ of exact exchange, here 0.11. A full shell with a wide gap was tested for a magnetic state only in r²SCAN. There is no spin–orbit coupling, and no thermal or zero-point term. A cell's highest filled and lowest empty Kohn–Sham levels are given where they lie at the guest, shifted for its images, which can put them outside the gap.", "cells": "The film is modelled by 5 periodic cells, with no surface, which were chosen from 8 for a low energy and a wide gap. They were quenched from the melt, with springs to keep hot anions from pairing: 3 by the learned potential NEP89, under 1 GPa, at a median of about 40 K/ps and 2 by the learned potential PET-MAD-S 1.6 at a median of about 300 K/ps. The learned potential PET-MAD-S 1.6 then annealed each briefly and kept whichever of 230 or more local disturbances lowered it, and r²SCAN+rVV10 relaxed it to zero stress. This record uses 2 of them.", "check_against_measurements": "We found no measured energy of solution or charge level to check these against. Ten ions' bonds in silica, two silicate glasses and As₂Se₃ were a mean of 3.7% from those in X-ray absorption, and mostly too long, which missed our mark of 3%. The measured ions have compensating charges nearby, which these lack, and six are in a glass of another composition.", "known_errors": "Cells scatter by a median 0.14 eV, and in 10 trials another seed's first search moved the stablest energy by a mean of 0.15 eV (each about 6% of a typical one), and at worst by 0.65 eV. In cells four times as large, 9 energies at charge +1 moved by a mean of 0.02 eV (about 1%), 16 at +2 by 0.10 eV (2%), and 10 at higher charges by 0.25 eV (5%), and at worst by 0.53 eV. About a tenth of charged sites have a potential that is centred away from the guest, and can be further off. VASP's r²SCAN, at the same structures, differed from 21 energies of solution by a mean of 0.04 eV (1.5%). A search twice as hard found a site over 0.1 eV lower for 16 of 81 charges, and ended that much higher for 3. Real films have rarer and deeper sites, and other defects, than a few small cells do, and their density may differ.", "film_alone": {"atoms_in_a_cell": {"N": 70, "Ta": 42}, "density_g_per_cm3": 10.28, "r²SCAN_permittivity_at_Γ_as_a_median_of_three_cells": {"static": 42.15, "optical": 8.98}, "gap_at_Γ_eV": {"r²SCAN": 1.71, "r²SCAN+rVV10": 1.7, "PBEsol": 1.41, "HSE06": 2.33, "DD-PBE0": 2.14}}, "definitions": "An energy of solution is that of moving one atom from its own crystal (hcp Sc, relaxed in each semilocal method on a dense mesh), or from the vacuum, to the lowest site found in a cell. Any electrons go to or from the middle of that method's gap. A real contact sets another Fermi level, and each eV higher adds the charge × 1 eV, so a negative energy needn't mean that the metal dissolves. A charge is the whole cell's, and needn't be the guest's oxidation state. Its images are corrected by Kumagai and Oba's scheme. Charges from 0 to +3 were tried. A learned potential relaxed over 100 starts in a cell, in its voids and its bonds, and at each charge r²SCAN relaxed the lowest few and some others. The guest replaces no atom, so a slow reaction with the film could end lower. A charge has values only if r²SCAN leaves no loose electron, hole or spin in the film in at least half of the cells, though the film's own bonds may take up or give a pair of electrons. A level under 0 or over the gap lies in a band. Two of the film's atoms count as bonded up to 0.33 Å over their covalent radii's sum, unless both are Si, Ge, B or P and they share two or more N, O or C neighbours. A bond is listed as broken or made only if their distance also changes by over 0.5 Å, and a metal's contacts with metals, Si or Ge aren't listed.", "stablest_charge_at_mid-gap": {"r²SCAN": "+3", "r²SCAN+rVV10": "+3", "PBEsol": "+3", "HSE06": "+3", "DD-PBE0": "+3"}, "its_mean_energy_of_solution_eV": {"from_its_crystal": {"r²SCAN": -5.86, "r²SCAN+rVV10": -6.1, "PBEsol": -5.68}, "from_the_free_atom": {"r²SCAN": -9.87, "r²SCAN+rVV10": -10.29, "PBEsol": -10.22, "HSE06": -9.78, "DD-PBE0": -9.58}}, "references'_moments_μB": {"the_free_atom": 1.0, "an_atom_of_its_crystal": {"r²SCAN": 0.7, "r²SCAN+rVV10": 0.7, "PBEsol": 0.0}}, "methods_agree_on": {"the_sign_from_its_crystal": true, "the_sign_from_the_free_atom": true}, "by_charge": {"+3": {"mean_from_its_crystal_eV": {"r²SCAN": -5.86, "r²SCAN+rVV10": -6.1, "PBEsol": -5.68}, "mean_from_the_free_atom_eV": {"r²SCAN": -9.87, "r²SCAN+rVV10": -10.29, "PBEsol": -10.22, "HSE06": -9.78, "DD-PBE0": -9.58}, "r²SCAN_lowest_sites": {"cell 1": {"from_its_crystal_eV": -5.75, "charge_correction_in_that_eV": 0.57, "film's_bonds_changed": "none", "neighbours_Å": "N 2.15, N 2.19, N 2.20, N 2.25, N 2.58", "guest's_Bader_charge_e": 2.02, "cell's_moment_μB": 0, "atoms_within_3.6_Å_of_the_guest_xyz": "N 1.69 -0.13 -1.33; N -1.52 0.96 -1.24; N -0.26 -1.79 1.26; N 1.12 1.88 0.51; N -2.12 0.25 1.44; Ta -3.03 0.04 -0.29; N -2.36 -1.61 -1.03; Ta 2.54 1.83 -1.06; Ta -1.30 -1.18 2.87; N 2.32 -0.05 2.52; Ta -1.12 2.32 -2.46"}, "cell 2": {"from_its_crystal_eV": -5.97, "charge_correction_in_that_eV": 0.42, "film's_bonds_changed": {"broken": {"Ta–N": 2}}, "neighbours_Å": "N 2.01, N 2.12, N 2.19, N 2.21, N 2.33, N 2.73", "guest's_Bader_charge_e": 1.92, "cell's_moment_μB": 0, "atoms_within_3.6_Å_of_the_guest_xyz": "N 1.71 -0.77 -0.71; N -0.76 -1.97 -0.23; N 0.72 1.64 -1.26; N 0.43 1.22 1.80; N -1.69 0.24 -1.58; N 0.85 -1.76 1.91; Ta 2.48 0.76 -1.65; Ta 1.92 -2.50 0.11; Ta -2.77 -1.54 -0.49; Ta -1.15 2.10 -2.22; Ta 1.00 -0.24 3.19; Ta 2.19 2.16 1.35; Ta -0.87 -2.96 1.41; N -2.58 0.50 2.19; Ta -3.18 1.51 0.64"}}}}, "charges_with_no_value": {"0": "In r²SCAN an electron lies in the film, away from the guest, in most or all of the cells.", "+1": "In r²SCAN an electron lies in the film, away from the guest, in most or all of the cells.", "+2": "In r²SCAN an electron lies in the film, away from the guest, in most or all of the cells."}, "notes_on_the_results": {"doubts": ["At charge +3 in cell 2, a site that was lower only by the film's own settling was passed over."]}, "run_times": ["the guest's starting places, by geometry alone, 2 runs: 5 to 6 s each on 4 vCPUs (AMD EPYC 9755).", "relaxations with a learned potential, and not DFT, 16 runs (113 atoms): 6 to 30 s each on one shared H100.", "relaxations at each charge, in r²SCAN at the searches' cutoff, in our DFT code, 2 runs (113 atoms): 65 s each on one H100.", "single points in r²SCAN, then r²SCAN+rVV10, then PBEsol, with the search for lower states, in our DFT code, 4 runs (112 to 113 atoms): 168 to 253 s each on 8 vCPUs (AMD EPYC, AMD EPYC 9755).", "single points in HSE06, then DD-PBE0, with the search for lower states, in our DFT code, 2 runs (112 atoms): 21 to 22 s each on one H200.", "relaxations of the film with the guest taken out, in r²SCAN at the searches' cutoff, in our DFT code, 3 runs (112 atoms): 105 to 387 s each on 4 vCPUs (AMD EPYC 9755).", "single points in HSE06, then DD-PBE0, with the search for lower states, in our DFT code, 2 runs (113 atoms): 19 to 23 s each on one H100.", "relaxations at each charge, in r²SCAN at the searches' cutoff, in our DFT code: 3 s on 4 vCPUs (AMD EPYC 9755).", "single points in r²SCAN, with the search for lower states, in our DFT code (112 atoms): 215 s on 8 vCPUs (AMD EPYC 9755).", "the free atom in r²SCAN, in our DFT code (1 atoms): 70 s on 8 vCPUs (AMD EPYC).", "the free atom in r²SCAN+rVV10, in our DFT code (1 atoms): 98 s on 8 vCPUs (AMD EPYC).", "the free atom in PBEsol, in our DFT code (1 atoms): 54 s on 8 vCPUs (AMD EPYC).", "the free atom in HSE06, in our DFT code (1 atoms): 101 s on 8 vCPUs (AMD EPYC).", "the free atom in DD-PBE0, in our DFT code (1 atoms): 140 s on 8 vCPUs (AMD EPYC 9755).", "the guest's own crystal, relaxed in r²SCAN, in our DFT code (2 atoms): 36 s on 8 vCPUs (AMD EPYC).", "the guest's own crystal, relaxed in r²SCAN+rVV10, in our DFT code (2 atoms): 35 s on 8 vCPUs (AMD EPYC).", "the guest's own crystal, relaxed in PBEsol, in our DFT code (2 atoms): 18 s on 8 vCPUs (AMD EPYC)."]}